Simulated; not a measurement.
{"formula": "NbAuB", "space_group": "Cmcm", "property": "orbital make-up of the electronic states", "method": {"name": "r²SCAN, with Löwdin's projections of the states", "program": "our DFT code", "known_error": "In our tests on 61 crystals, our DFT code and VASP agreed within 0.05 eV on a centre and 1 point on a share nine times in ten, but another choice of orbitals often changes a share by 10 to 60% of itself, and typically moves a centre by 0.1 eV, or by 0.3 for an early metal's d and 0.7 for a metal's p."}, "notes": ["Our DFT code projects the states on free atoms' orbitals, made orthogonal by Löwdin's method, and our own script averages over energy, so counts and shares are approximate.", "A shell's centre is the mean energy of the middle 80% of its filled states, over all its element's atoms, and its marks are the means around their 10% and 90% points. Its count includes its share of the bonds, so a formally empty shell has one too.", "Energies are from the Fermi level, and states are counted down to −12 eV, or −17 for Nb 4d and B 2p. A shell may have gaps between its marks, so its centre is a mean and needn't be a level. Weight in a distant band can pull a mark far out, and the centre too.", "Densities of states are of both spins, and are converged to about 5%, except beside narrow peaks and in dips. Those at the Fermi level are averaged over about 0.1 eV, so beside a steep edge they take in its tail.", "The rest of the states lies in shells that aren't named, such as most elements' outer s, or in no orbital, as between the atoms. Most metals' empty p shells aren't projected on, so their neighbours' counts and shares take in part of that weight.", "These states are calculated without spin–orbit coupling, which would split Au 5d."], "values": {"filled_shells": {"Nb 4d": {"electrons_per_atom": 4.2, "centre_eV": -3.43, "lower_mark_eV": -7.6, "upper_mark_eV": -0.7}, "Au 5d": {"electrons_per_atom": 9.6, "centre_eV": -5.03, "lower_mark_eV": -6.7, "upper_mark_eV": -3.1}, "B 2p": {"electrons_per_atom": 2.5, "centre_eV": -5.21, "lower_mark_eV": -9.4, "upper_mark_eV": -2.3}}, "states_at_the_fermi_level_per_eV_per_atom": 0.32, "mean_states_per_eV_per_atom_in_ranges_from_the_fermi_level": {"−1.5 to 0 eV": 0.35, "−0.3 to 0 eV": 0.26, "0 to 0.3 eV": 0.36, "0 to 1.5 eV": 0.51}, "shares_at_the_fermi_level_percent": {"Nb 4d": 72, "Au 5d": 10, "B 2p": 6, "the rest": 13}, "states_at_the_fermi_level_per_eV_per_atom_of_its_element": {"Nb 4d": 0.68, "Au 5d": 0.091, "B 2p": 0.06}}, "structure": {"cell": {"a": 3.299, "b": 15.983, "c": 3.061}, "sites": [["Nb", "4c", 0, 0.0811, 0.25], ["Au", "4c", 0, 0.3042, 0.25], ["B", "4c", 0, 0.4757, 0.25]], "relaxed_in": "r²SCAN", "starting_structure": "a calculated one from the Alexandria database"}, "ground_state": {"method": "r²SCAN", "program": "our DFT code", "energy_above_hull_meV_per_atom": 66, "magnetic_order": "none"}, "notes_on_the_results": {"notes": ["Within 1.5 eV of the Fermi level the density of states, per eV and atom and averaged over about 0.1 eV, is highest (0.60) at +0.95 eV. Within 1.5 eV of the Fermi level it is lowest (0.25) at −0.15 eV."]}, "run_times": {"this_property": ["Our DFT code, r²SCAN single point with density of states (6 atoms, 1,452 k-points, 8,400-point k-mesh for the density of states): 18 s on 16 vCPUs (AMD EPYC)."]}}